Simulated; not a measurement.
{"formula": "PtCu5Zn4", "space_group": "C2/m", "property": "orbital make-up of the electronic states", "method": {"name": "r²SCAN, with Löwdin's projections of the states", "program": "our DFT code", "known_error": "In our tests on 61 crystals, our DFT code and VASP agreed within 0.05 eV on a centre and 1 point on a share nine times in ten, but another choice of orbitals often changes a share by 10 to 60% of itself, and typically moves a centre by 0.1 eV, or by 0.3 for an early metal's d and 0.7 for a metal's p."}, "notes": ["Our DFT code projects the states on free atoms' orbitals, made orthogonal by Löwdin's method, and our own script averages over energy, so counts and shares are approximate.", "A shell's centre is the mean energy of the middle 80% of its filled states, over all its element's atoms, and its marks are the means around their 10% and 90% points. Its count includes its share of the bonds, so a formally empty shell has one too.", "In our tests against measurement (in arXiv:1505.05245 and arXiv:2007.11150), r²SCAN put the d states of Zn and Cd 1.6 to 3.2 eV too high.", "Energies are from the Fermi level, and states are counted down to −12 eV, or −17 for Zn 3d. A shell may have gaps between its marks, so its centre is a mean and needn't be a level. Weight in a distant band can pull a mark far out, and the centre too.", "Densities of states are of both spins, and are converged to about 5%, except beside narrow peaks and in dips. Those at the Fermi level are averaged over about 0.1 eV, so beside a steep edge they take in its tail.", "These states are calculated without spin–orbit coupling, which would split Pt 5d."], "caution": "Some of these results are doubtful; see the notes after them.", "structure": {"cell": {"a": 13.401, "b": 3.736, "c": 5.214, "beta": 103.94}, "sites": [["Pt", "2a", 0, 0, 0], ["Cu", "2c", 0, 0, 0.5], ["Cu", "4i", 0.2003, 0, 0.6006], ["Cu", "4i", 0.3959, 0, 0.2027], ["Zn", "4i", 0.2007, 0, 0.1008], ["Zn", "4i", 0.4018, 0, 0.6898]], "relaxed_in": "r²SCAN", "starting_structure": "a calculated one from the Alexandria database"}, "values": {"filled_shells": {"Pt 5d": {"electrons_per_atom": 9.3, "centre_eV": -3.68, "lower_mark_eV": -6.2, "upper_mark_eV": -1.8}, "Cu 3d": {"electrons_per_atom": 9.8, "centre_eV": -3.26, "lower_mark_eV": -4.6, "upper_mark_eV": -2.2}, "Zn 3d": {"electrons_per_atom": 10.0, "centre_eV": -7.76, "lower_mark_eV": -8.2, "upper_mark_eV": -7.0}}, "states_at_the_fermi_level_per_eV_per_atom": 0.3, "mean_states_per_eV_per_atom_in_ranges_from_the_fermi_level": {"−1.5 to 0 eV": 0.29, "−0.3 to 0 eV": 0.3, "0 to 0.3 eV": 0.29, "0 to 1.5 eV": 0.25}, "shares_at_the_fermi_level_percent": {"Cu 3d": 16, "Pt 5d": 9, "Zn 3d": 1, "the rest": 74}, "states_at_the_fermi_level_per_eV_per_atom_of_its_element": {"Pt 5d": 0.27, "Cu 3d": 0.096, "Zn 3d": 0.007}}, "ground_state": {"method": "r²SCAN", "program": "our DFT code", "energy_above_hull_meV_per_atom": 23, "magnetic_order": "none"}, "notes_on_the_results": {"notes": ["Within 1.5 eV of the Fermi level the density of states, per eV and atom and averaged over about 0.1 eV, is highest (0.37) at the lower end of that range. Within 1.5 eV of the Fermi level it is lowest (0.22) at the upper end of that range.", "The rest of the states lies in shells that aren't named, such as most elements' outer s, or in no orbital, as between the atoms. At the Fermi level it is so large that the named shells are a poor description. Most metals' empty p shells aren't projected on, so their neighbours' counts and shares take in part of that weight."]}, "run_times": {"this_property": ["Our DFT code, r²SCAN single point with density of states (10 atoms, 700 k-points, 4,212-point k-mesh for the density of states): 2.3 min on 16 vCPUs (Intel Xeon)."]}}